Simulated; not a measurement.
{"subject": "SnO₂ with H on 2.08% of the O sites (1.1×10²¹ cm⁻³)", "series": ["Dopants on 2.08% of the O sites of SnO₂ (1.1×10²¹ cm⁻³)", "H on O in SnO₂"], "host": {"name": "SnO₂", "space_group": "P4_2/mnm", "conventional_vectors_ang": {"a": [4.759, 0.0, 0.0], "b": [0.0, 4.759, 0.0], "c": [0.0, 0.0, 3.201]}, "about": "Its lattice was relaxed beforehand in our DFT code, with r²SCAN.", "conduction_edge_at": "Γ", "valence_edge_at": "Γ"}, "cell": {"about": "One neutral dopant in a periodic cell with the undoped lattice, so the dopants form an ordered array, all of them substitutional, with no pairs, clusters or compensating defects. It doesn't show whether so much can be dissolved, or how much of it would be active in a real sample. In particular, one neutral dopant can't form a negative DX centre by taking another's electron.", "formula": "Sn24O47H", "nearest_dopants_apart_ang": 9.5, "vectors_ang": [[0.0, 9.519, 0.0], [-9.519, 0.0, 0.0], [4.759, 4.759, 9.603]]}, "structure": {"method": "r²SCAN in VASP 6.6.1 (our patched build), on a k-mesh of 3×3×3, through Γ, with our own optimiser. PBEsol first relaxed 6 starts with no symmetry in a cell of 72 atoms: the dopant on its site, with its neighbours moved out or in, with a bond broken in either of two ways, and shaken. r²SCAN then relaxed the lowest few there, each with the symmetry that it nearly had, and the best once more with no symmetry and a bond stretched. A form with less symmetry is taken only if it's lower by about 0.03 eV. In r²SCAN, a dopant whose valence differs from the replaced atom's began with a moment, and unless one is given lost it, or was lower without it. A hybrid's own relaxation, which wasn't run, might trap a carrier that this leaves free.", "site": "O site, beside 3 Sn", "point_group": "mm2", "keeps_the_site's_symmetry": true, "dopant's_move_ang": 0.01, "bonds_ang": ["Sn 2.109", "Sn 2.143", "Sn 2.143"], "the_replaced_atom's_bonds_ang": ["Sn 2.058", "Sn 2.067", "Sn 2.067"], "atoms_near_the_dopant_ang": ["H 0.000 0.000 0.000", "Sn -1.492 -1.492 0.000", "Sn 0.969 0.969 1.648", "Sn 0.969 0.969 -1.648", "O 1.825 1.825 0.000", "O -2.329 -0.487 1.579", "O -2.329 -0.487 -1.579", "O -0.487 -2.329 1.579", "O -0.487 -2.329 -1.579", "O -0.532 2.347 1.579", "O 2.347 -0.532 1.579", "O -0.532 2.347 -1.579", "O 2.347 -0.532 -1.579", "O 0.018 0.018 -3.198", "O 0.019 0.019 3.198", "O -2.911 1.869 0.000", "O 1.869 -2.911 0.000", "Sn 3.324 -1.460 0.000", "Sn -1.460 3.324 0.000", "Sn -1.438 -1.438 -3.199", "Sn -1.438 -1.438 3.199", "O -2.917 -2.917 0.000", "O 1.870 1.870 -3.225", "O 1.870 1.870 3.225"]}, "lattice_strain": {"method": "r²SCAN in VASP 6.6.1 (our patched build): the doped cell's stress, less the undoped cell's and corrected for the plane waves' cutoff and the forces left on its atoms, over the host's stiffness. This is the strain that would free the cell, to first order, averaged over the dopant's orientations. It includes the free carriers' own effect. The bands below are at the undoped lattice, and the gap's further change is the undoped host's under this strain, in r²SCAN.", "known_error": "Against measured lattices, for 17 dopants in Si, Ge, diamond, GaAs, GaSb and two oxides, the median error in the strain over the dopants' density was 0.25 Å³, or 9%, with every sign right, which passed our check. In those oxides, Nb's in SrTiO₃ was 1% too large, and Sn's in In₂O₃ 37% too small. It has no layered host.", "mean_linear_strain_percent": 0.253, "by_axis_percent": {"across c": 0.209, "along c": 0.343}, "linear_strain_over_the_dopants'_density_ang3": 2.2, "gap's_further_change_eV": -0.092}, "bands": {"method": "Each method is a self-consistent run in VASP 6.6.1 (our patched build) on the structure above, with a Gaussian smearing of 0.08 eV and no spin–orbit coupling. Our own script unfolds its orbitals by projecting them on the host's Bloch states. A doped cell's band edge is where most of the weight of the host's edge state has gone, so the dopant's own states may lie in the gap beyond it. Where the dopant splits degenerate states, an edge or valley is the mean of those that fold onto one k-point of the cell. Changes are from the same cell with no dopant, and an edge's own shift is against the mean potential at the cores of the host's atoms beyond the dopant's neighbours. A share on an atom is that of the weight within all the atoms' spheres. Carriers count as free where over half of their orbital (or 35%, if that gives a whole number of them) lies on the host's few states nearest the edge, or nearly all on its nearest dozen, and the edge itself holds some. Two filled orbitals that share one such state evenly count as one. The plane waves reach 430 eV, with the PAW files H_GW, O_GW and Sn_d. The undoped host's Fermi surface for that many carriers comes from fine k-meshes of its primitive cell, in the same method, at 0 K, and gives the rigid bands' values. The unfolded band's shift and slope at one pair of k-points then give the values with the dopant, and those with the same carriers in a uniform background in its place. Those points lie away from the array's Bragg planes, on HSE06's surface for the nearest of 0.5, 1, 2 or 3 carriers in the cell. An ordered array also slows an orbital just by mixing in the host's states that it folds nearby, as a random alloy wouldn't. So the slope is divided by that which the same mixture of up to 14 of the nearest would have in the rigid bands. The Fermi level and the edges keep the array's repulsion between those states, except among nearly level ones, whose mean is taken. The optical mass is ne²/ε₀ωp², with ωp unscreened, so a measured plasma edge lies lower by about √ε∞. It has no enhancement by phonons. None of these functionals has the carriers' dynamical screening, which narrows a real doped crystal's gap, and only the hybrid has part of their exchange. The absorption edge is the lowest vertical transition that the carriers don't block, whether or not it's allowed, with no excitons or band tails. The band that holds no carriers is taken to shift as its edge does. The array folds host states near the conduction edge onto each other, and the dopant's self-consistent potential mixes them. The scattering potential is the root-mean-square matrix element between those that first become nearly level, about 1.50 eV from the edge and 0.65 Å⁻¹ apart, times the cell's volume. Where a second band is nearly level at the same wavevector, the mean includes the element with it too, which may be zero by symmetry. In the Born approximation the rate of scattering between them goes as its square. It isn't a mobility, and says nothing of scattering between other states. It's left out where the dopant mixes them strongly with further levels.", "known_error": "The masses missed our check against measured plasma energies: for 10 pairs of host and dopant, HSE06's median error was 32%, and the meta-GGAs' 19 to 34%. In HSE06, Mo in In₂O₃ got no mass, and counts as a miss. P in Ge was within 1%, Sn in In₂O₃ about 10% too light, C in GaAs 45% too heavy, and Nb in SrTiO₃ 65% too light. Two labs' masses for Al in ZnO themselves differ by a factor of 1.8. The rise of the absorption edge, or of the Fermi level over the valence edge, missed our check: for 10 donors in oxides and GaN, HSE06's was always above the measured one, by a median of 0.24 eV, or 82%, and the meta-GGAs' by 0.23 to 0.29 eV. It had the right order in 39 of the 41 pairs of one lab's samples that differ by over 0.05 eV. The gap's narrowing by carriers missed our check: for Si in β-Ga₂O₃ and Zn in GaAs, HSE06 gave only about 12% of that inferred from measurements, and the meta-GGAs about 5%. In our tests on F in ZnO and Al in Si, a cutoff of 620 eV with finer grids moved the meta-GGAs' change of gap, Fermi level and mass by at most 1%. For Al in 54 atoms of Si, a finer k-mesh moved HSE06's by 3%, 1% and under 1%. The array's shape matters. For 147 dopants in two shapes of cell, scaled to one concentration, r²SCAN's change of gap differed by a median of 0.012 eV (28% of it), and for one in ten by over 0.04 eV, or more than its own size. Between two shapes of cell, for 120 donors and acceptors in r²SCAN, the dopant's effect on the Fermi level differed by a median of 0.006 eV (2% of its depth), and for one in ten by over 0.04 eV (9%). Its effect on the mass differed by under 4% of the mass for nine in ten.", "HSE06, a screened hybrid": {"k_mesh": "2×2×2, shifted off Γ", "spin": "It was run without spin.", "outcome": "Each dopant gives 1 free electron to the host's conduction band, or 1.1×10²¹ cm⁻³.", "undoped_gap_eV": 2.828, "gap_change_eV": 0.17, "conduction_edge": {"shift_eV": 0.118, "weight_kept_percent": 94, "on_the_dopant_percent": 2.0}, "valence_edge": {"shift_eV": -0.051, "weight_kept_percent": 95, "on_the_dopant_percent": 0.0}, "free_electrons": {"with_the_dopant": {"fermi_level_above_the_conduction_edge_eV": 0.985, "fermi_level_above_the_valence_edge_eV": 3.983, "absorption_edge's_rise_eV": 1.345, "optical_mass_in_electron_masses": 0.508, "unscreened_plasma_energy_eV": 1.77}, "undoped_in_a_uniform_background": {"gap_change_eV": -0.113, "fermi_level_above_the_conduction_edge_eV": 1.356, "absorption_edge's_rise_eV": 1.434, "optical_mass_in_electron_masses": 0.377, "unscreened_plasma_energy_eV": 2.05}, "undoped_with_rigid_bands": {"fermi_level_above_the_conduction_edge_eV": 1.317, "absorption_edge's_rise_eV": 1.507, "optical_mass_in_electron_masses": 0.386, "optical_mass_by_axis": {"across c": 0.416, "along c": 0.338}, "unscreened_plasma_energy_eV": 2.03, "states_at_the_fermi_level_per_eV_cm3": 1.7e+21}}, "band_at_the_fermi_surface": {"slope_over_the_undoped_band's": 0.76, "with_only_the_seven_nearest_put_down_to_the_array": 0.75, "with_the_array's_own_slowing": 0.66, "weight_kept_percent": 75, "on_the_dopant_percent": 0.6, "mostly_in_its_shell": "s", "on_the_replaced_atom_when_undoped_percent": 0.9}, "scattering_potential_for_electrons_eV_ang3": 210.0, "notes": ["The dopant's effect on the Fermi level's depth is uncertain, as another method's note shows."]}, "r²SCAN, a meta-GGA": {"k_mesh": "4×4×4, shifted off Γ", "spin": "It was run without spin.", "outcome": "Each dopant gives 1 free electron to the host's conduction band, or 1.1×10²¹ cm⁻³.", "undoped_gap_eV": 1.787, "gap_change_eV": 0.271, "conduction_edge": {"shift_eV": 0.219, "weight_kept_percent": 93, "on_the_dopant_percent": 2.3}, "valence_edge": {"shift_eV": -0.052, "weight_kept_percent": 95, "on_the_dopant_percent": 0.0}, "free_electrons": {"with_the_dopant": {"fermi_level_above_the_conduction_edge_eV": 0.924, "fermi_level_above_the_valence_edge_eV": 2.982, "absorption_edge's_rise_eV": 1.386, "optical_mass_in_electron_masses": 0.555, "unscreened_plasma_energy_eV": 1.69}, "undoped_in_a_uniform_background": {"gap_change_eV": -0.007, "fermi_level_above_the_conduction_edge_eV": 1.297, "absorption_edge's_rise_eV": 1.481, "optical_mass_in_electron_masses": 0.404, "unscreened_plasma_energy_eV": 1.98}, "undoped_with_rigid_bands": {"fermi_level_above_the_conduction_edge_eV": 1.293, "absorption_edge's_rise_eV": 1.484, "optical_mass_in_electron_masses": 0.405, "optical_mass_by_axis": {"across c": 0.435, "along c": 0.356}, "unscreened_plasma_energy_eV": 1.98, "states_at_the_fermi_level_per_eV_cm3": 1.8e+21}, "rigid_bands'_change_with_spin_orbit_coupling": {"fermi_level's_depth_eV": -0.001, "optical_mass_percent": 0}}, "band_at_the_fermi_surface": {"slope_over_the_undoped_band's": 0.73, "with_only_the_seven_nearest_put_down_to_the_array": 0.72, "with_the_array's_own_slowing": 0.63, "weight_kept_percent": 73, "on_the_dopant_percent": 0.7, "mostly_in_its_shell": "s", "on_the_replaced_atom_when_undoped_percent": 1.0}, "scattering_potential_for_electrons_eV_ang3": 200.0, "notes": ["The dopant's effect on the Fermi level's depth is uncertain, as another method's note shows."]}, "TASK, a meta-GGA made for band gaps": {"k_mesh": "4×4×4, shifted off Γ", "spin": "It was run without spin.", "outcome": "Each dopant gives 1 free electron to the host's conduction band, or 1.1×10²¹ cm⁻³.", "undoped_gap_eV": 2.653, "gap_change_eV": 0.222, "conduction_edge": {"shift_eV": 0.17, "weight_kept_percent": 95, "on_the_dopant_percent": 1.8}, "valence_edge": {"shift_eV": -0.052, "weight_kept_percent": 95, "on_the_dopant_percent": 0.0}, "free_electrons": {"with_the_dopant": {"fermi_level_above_the_conduction_edge_eV": 0.832, "fermi_level_above_the_valence_edge_eV": 3.707, "absorption_edge's_rise_eV": 1.248, "optical_mass_in_electron_masses": 0.606, "unscreened_plasma_energy_eV": 1.62}, "undoped_in_a_uniform_background": {"gap_change_eV": -0.021, "fermi_level_above_the_conduction_edge_eV": 1.215, "absorption_edge's_rise_eV": 1.388, "optical_mass_in_electron_masses": 0.412, "unscreened_plasma_energy_eV": 1.96}, "undoped_with_rigid_bands": {"fermi_level_above_the_conduction_edge_eV": 1.21, "absorption_edge's_rise_eV": 1.403, "optical_mass_in_electron_masses": 0.413, "optical_mass_by_axis": {"across c": 0.442, "along c": 0.366}, "unscreened_plasma_energy_eV": 1.96, "states_at_the_fermi_level_per_eV_cm3": 1.8e+21}}, "band_at_the_fermi_surface": {"slope_over_the_undoped_band's": 0.68, "with_only_the_seven_nearest_put_down_to_the_array": 0.67, "with_the_array's_own_slowing": 0.57, "weight_kept_percent": 69, "on_the_dopant_percent": 0.7, "mostly_in_its_shell": "s", "on_the_replaced_atom_when_undoped_percent": 0.9}, "scattering_potential_for_electrons_eV_ang3": 210.0, "notes": ["The dopant's effect on the Fermi level's depth is uncertain. Against the uniform background it's -0.38 eV by the sampled k-points, but -0.35 eV by the two cells' own k-meshes, of a depth of 0.83 eV.", "The mass with the dopant is rough, and may change much with the cell, since the band keeps only 69% of its weight at the sampled k-points."]}, "LAK, a meta-GGA made for gaps and bonding": {"k_mesh": "4×4×4, shifted off Γ", "spin": "It was run without spin.", "outcome": "Each dopant gives 1 free electron to the host's conduction band, or 1.1×10²¹ cm⁻³.", "undoped_gap_eV": 2.197, "gap_change_eV": 0.248, "conduction_edge": {"shift_eV": 0.198, "weight_kept_percent": 94, "on_the_dopant_percent": 1.9}, "valence_edge": {"shift_eV": -0.05, "weight_kept_percent": 95, "on_the_dopant_percent": 0.0}, "free_electrons": {"with_the_dopant": {"fermi_level_above_the_conduction_edge_eV": 0.886, "fermi_level_above_the_valence_edge_eV": 3.331, "absorption_edge's_rise_eV": 1.326, "optical_mass_in_electron_masses": 0.574, "unscreened_plasma_energy_eV": 1.66}, "undoped_in_a_uniform_background": {"gap_change_eV": -0.002, "fermi_level_above_the_conduction_edge_eV": 1.253, "absorption_edge's_rise_eV": 1.443, "optical_mass_in_electron_masses": 0.407, "unscreened_plasma_energy_eV": 1.97}, "undoped_with_rigid_bands": {"fermi_level_above_the_conduction_edge_eV": 1.25, "absorption_edge's_rise_eV": 1.442, "optical_mass_in_electron_masses": 0.408, "optical_mass_by_axis": {"across c": 0.438, "along c": 0.358}, "unscreened_plasma_energy_eV": 1.97, "states_at_the_fermi_level_per_eV_cm3": 1.8e+21}}, "band_at_the_fermi_surface": {"slope_over_the_undoped_band's": 0.71, "with_only_the_seven_nearest_put_down_to_the_array": 0.7, "with_the_array's_own_slowing": 0.61, "weight_kept_percent": 72, "on_the_dopant_percent": 0.7, "mostly_in_its_shell": "s", "on_the_replaced_atom_when_undoped_percent": 0.9}, "scattering_potential_for_electrons_eV_ang3": 210.0, "notes": ["The dopant's effect on the Fermi level's depth is uncertain, as another method's note shows."]}, "agreement": "The methods agree on the number of free carriers. At the undoped lattice the gap widens in HSE06, r²SCAN, TASK and LAK. Against the rigid bands', the optical mass rises in HSE06, r²SCAN, TASK and LAK."}, "repeat_in_a_second_code": {"method": "This case was drawn to be run in PBEsol in both VASP and Quantum ESPRESSO 7.5 (PseudoDojo's norm-conserving potentials, at 90 Ry), on the same structure and k-points. That tests the programs and potentials, and not the functional or our unfolding, since both take VASP's weights. Nor are these strains predictions, as the atoms aren't at rest in PBEsol.", "gap_change_eV": {"VASP": 0.323, "Quantum ESPRESSO": 0.322, "difference_percent": 0}, "conduction_band's_slope_over_the_undoped_one's": {"VASP": 0.756, "Quantum ESPRESSO": 0.765, "difference_percent": 1}, "scattering_potential_for_electrons_eV_ang3": {"VASP": 195, "Quantum ESPRESSO": 193, "difference_percent": -1}, "linear_strain_over_the_dopants'_density_ang3": {"VASP": 2.02, "Quantum ESPRESSO": 1.99, "difference_percent": -1}}, "run_times": ["PBEsol bands of the doped cell in Quantum ESPRESSO (72 atoms): 934 s on 32 vCPUs (AMD EPYC).", "PBEsol bands of the undoped cell in Quantum ESPRESSO (72 atoms): 652 s on 32 vCPUs (Intel Xeon)."]}